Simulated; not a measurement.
{"formula": "Sc4AsTe2Se", "space_group": "P2/m", "property": "orbital make-up of the electronic states", "method": {"name": "r²SCAN, with Löwdin's projections of the states", "program": "our DFT code", "known_error": "In our tests on 61 crystals, our DFT code and VASP agreed within 0.05 eV on a centre and 1 point on a share nine times in ten, but another choice of orbitals often changes a share by 10 to 60% of itself, and typically moves a centre by 0.1 eV, or by 0.3 for an early metal's d and 0.7 for a metal's p."}, "notes": ["Our DFT code projects the states on free atoms' orbitals, made orthogonal by Löwdin's method, and our own script averages over energy, so counts and shares are approximate.", "A shell's centre is the mean energy of the middle 80% of its filled states, over all its element's atoms, and its marks are the means around their 10% and 90% points. Its count includes its share of the bonds, so a formally empty shell has one too.", "Energies are from the Fermi level, and states are counted down to −17 eV. A shell may have gaps between its marks, so its centre is a mean and needn't be a level. Weight in a distant band can pull a mark far out, and the centre too.", "Densities of states are of both spins, and are converged to about 5%, except beside narrow peaks and in dips. Those at the Fermi level are averaged over about 0.1 eV, so beside a steep edge they take in its tail.", "The rest of the states lies in shells that aren't named, such as most elements' outer s, or in no orbital, as between the atoms. Most metals' empty p shells aren't projected on, so their neighbours' counts and shares take in part of that weight.", "The d shell of Sc is wide enough to take in part of the neighbours' states, so its weight in the filled states and at the Fermi level can be too high.", "These states are calculated without spin–orbit coupling, which would split Se 4p and Te 5p."], "values": {"filled_shells": {"Sc 3d": {"electrons_per_atom": 1.9, "centre_eV": -2.91, "lower_mark_eV": null, "upper_mark_eV": -0.2}, "As 4s": {"electrons_per_atom": 1.6, "centre_eV": -11.78, "lower_mark_eV": -12.0, "upper_mark_eV": -11.1}, "As 4p": {"electrons_per_atom": 4.1, "centre_eV": -3.66, "lower_mark_eV": -5.4, "upper_mark_eV": -2.7}, "Te 5s": {"electrons_per_atom": 1.7, "centre_eV": -12.49, "lower_mark_eV": -13.0, "upper_mark_eV": -11.5}, "Te 5p": {"electrons_per_atom": 4.7, "centre_eV": -4.08, "lower_mark_eV": -5.8, "upper_mark_eV": -2.6}, "Se 4p": {"electrons_per_atom": 4.7, "centre_eV": -5.28, "lower_mark_eV": -6.2, "upper_mark_eV": -3.9}}, "states_at_the_fermi_level_per_eV_per_atom": 0.49, "mean_states_per_eV_per_atom_in_ranges_from_the_fermi_level": {"−1.5 to 0 eV": 0.25, "−0.3 to 0 eV": 0.45, "0 to 0.3 eV": 0.55, "0 to 1.5 eV": 1.18}, "shares_at_the_fermi_level_percent": {"Sc 3d": 88, "Te 5p": 4, "As 4p": 1, "Se 4p": 1, "the rest": 6}, "states_at_the_fermi_level_per_eV_per_atom_of_its_element": {"Sc 3d": 0.86, "As 4s": 0.005, "As 4p": 0.041, "Te 5s": 0.004, "Te 5p": 0.071, "Se 4p": 0.035}}, "structure": {"cell": {"a": 6.899, "b": 3.982, "c": 7.055, "beta": 108.99}, "sites": [["Sc", "2m", 0.2556, 0, 0.7871], ["Sc", "2n", 0.2305, 0.5, 0.212], ["As", "1a", 0, 0, 0], ["Te", "1f", 0, 0.5, 0.5], ["Te", "1g", 0.5, 0, 0.5], ["Se", "1e", 0.5, 0.5, 0]], "relaxed_in": "r²SCAN", "starting_structure": "a calculated one from the Alexandria database"}, "ground_state": {"method": "r²SCAN", "program": "our DFT code", "energy_above_hull_meV_per_atom": 40, "magnetic_order": "none"}, "notes_on_the_results": {"notes": ["Part of Sc 3d lies far down, among the s bands, which pull its lower mark down to −7.8 eV, so that isn't given as a value.", "Within 1.5 eV of the Fermi level the density of states, per eV and atom and averaged over about 0.1 eV, is highest (2.59) at the upper end of that range. Within 1.5 eV of the Fermi level it is lowest (0.016) at −1.45 eV."]}, "run_times": {"this_property": ["Our DFT code, r²SCAN single point with density of states (8 atoms, 324 k-points, 1,700-point k-mesh for the density of states): 38 s on 16 vCPUs (AMD EPYC)."]}}